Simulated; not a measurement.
{"formula": "BaLaGe", "space_group": "P4/nmm", "property": "magnetic ground state among collinear orders", "method": {"name": "r²SCAN", "program": "dft", "known_error": "On metals with no moment on V to Ni or in an f shell in our tests, it told rightly whether a magnet has a net moment or is an antiferromagnet in 4 of 7, gave moments to 7 of 18 that have no magnetic order, and made weak magnets' moments several times too large. Its competing phases and elements may have used any of our builds. Put on one zero, their energies agreed within 0.13 meV per atom in nine of ten, but about one magnetic run in fifty ended in another state."}, "notes": ["The moments are spins alone, and a site's is that within a sphere whose radius is about 0.4 of its atom's shortest bond.", "r²SCAN can give a metal moments that are too large, or that the real one lacks, and can choose the wrong order."], "caution": "Some of these results are doubtful; see the notes after them.", "values": {"magnetic_order": "antiferromagnetic", "kind_of_order_is_decided_in_this_method": false, "net_moment_μB_per_formula_unit": 0.0, "site_moments_μB": {"Ba": [0.06, -0.06], "La": [0.26, -0.26]}, "list_of_orders": [{"order": "the ground state's order (spins opposed in all of the La–La pairs at 8.64 Å)", "energy_meV_per_magnetic_atom": -0.9}, {"order": "parallel spins", "energy_meV_per_magnetic_atom": 0}, {"order": "no moments", "energy_meV_per_magnetic_atom": 95}]}, "structure": {"origin_choice": 2, "cell": {"a": 4.942, "c": 8.691}, "sites": [["Ba", "2c", 0.25, 0.25, 0.3669], ["La", "2a", 0.75, 0.25, 0], ["Ge", "2c", 0.25, 0.25, 0.764]], "relaxed_in": "r²SCAN", "starting_structure": "a calculated one from the Alexandria database"}, "ground_state": {"method": "r²SCAN", "program": "dft", "energy_above_hull_meV_per_atom": 67}, "notes_on_the_results": {"notes": ["By their coarse meshes of k-points, the list's energies can be several meV off.", "The crystal's relaxation began in space group Pmmn with 6 atoms in the primitive cell, and ended within 0.03 Å of the higher symmetry of space group P4/nmm.", "The magnetic order is undecided, since the lowest states are too close to rank with confidence. One of them has a net moment of 0.9 μB per formula unit, and the values are for another. Spins are parallel out to 7.81 Å, and opposed in all of the La–La pairs at 8.69 Å and in all at 9.36 Å. The spins form alternating (001) layers, 8.7 Å apart.", "This is the lowest state found from ten collinear starts. The list's distances and energies, per La, are from rougher runs with fewer k-points, on the structure relaxed from parallel spins. With the two compared states relaxed and with the full k-points, this state lies 1.3 meV per La below parallel spins."]}}